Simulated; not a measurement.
{"formula": "MgCd4Te5", "space_group": "I-4m2", "property": "point defect", "of": {"defect": "Cd on Mg's site"}, "method": {"name": "HSE06 supercell at one k-point, with the atoms held where r²SCAN+rVV10 left them after a search in PBEsol, and corrected for its size", "program": "VASP 6.6.1, with our DFT code for the band gap and the permittivities, and pydefect 0.10.1 for the correction", "known_error": "This sort of defect wasn't checked systematically, but donors' levels deeper than 0.1 eV were 0.3 eV from measured ones on average, and anion vacancies' 0.5 eV."}, "notes": ["Charges from +2 to −2 were calculated, in a supercell of 50 atoms whose images lie 10.3 Å apart. There, at one mean-value k-point, away from Γ, VASP relaxed 16 defect structures with PBEsol, and then, with r²SCAN+rVV10, the best at each charge that the defect held. A relaxation stops, often at its first step in the second functional, once it is predicted to gain under 4 meV more in the first or 8 meV in the second, and that gain is counted. One that runs out of steps may have up to 50 meV left. The size correction (after Kumagai and Oba) uses a static permittivity of 9.6 to 9.7 by axis.", "An electron that might trap itself beside it wasn't sought. Only the nearest neighbours are listed, so longer bonds may be left out.", "The remaining notes are on the crystal's structure and ground state.", "The gap in r²SCAN+rVV10 is typically 20 to 30% too narrow, by our tests.", "With spin–orbit coupling a gap in r²SCAN+rVV10 is usually too narrow, so it needn't be nearer the real one than the gap without."], "values": {"host_band_gap_eV": 1.86, "stable_charges": [0], "transition_levels": []}, "structure": {"cell": {"a": 4.602, "c": 32.477}, "sites": [["Mg", "2a", 0, 0, 0], ["Cd", "4e", 0, 0, 0.1997], ["Cd", "4e", 0, 0, 0.4009], ["Te", "2c", 0, 0.5, 0.25], ["Te", "4f", 0, 0.5, 0.0484], ["Te", "4f", 0, 0.5, 0.6494]], "relaxed_in": "r²SCAN+rVV10", "starting_structure": "a calculated one, made by putting other elements into a structure from the Materials Project or the Crystallography Open Database and relaxing it with the learned potential PET-OMat"}, "ground_state": {"method": "r²SCAN+rVV10", "program": "our DFT code", "energy_above_hull_meV_per_atom": 1, "magnetic_order": "none"}, "notes_on_the_results": {"notes": ["VASP then ran HSE06 on one of the defect's structures and on the perfect cell, with the atoms held. Those are the states that were stable in r²SCAN or might become so, and the hybrid hasn't tested any other charge. The valence-band top is the perfect cell's highest level, moved by r²SCAN's step from its k-point to the true top, and the gap of 1.9 eV is HSE06's by our DFT code. These values leave out spin–orbit coupling, which narrows the ground state's gap by 0.25 eV.", "The defect is neutral at every Fermi level, with no level found in the gap. No positive state was found to be stable in the gap. No negative state was found to be stable in the gap.", "Counting from the valence-band top, the study from r²SCAN+rVV10's energies, in the same gap, has no level in the gap.", "At a charge of 0, it has 4 Te at 2.81 Å, where Mg had 4 Te at 2.79 Å."]}, "run_times": {"this_property": ["Our DFT code, r²SCAN single point, 2 runs (10 atoms): 7 s (25 k-points) and 15 s (128 k-points) on 4 vCPUs (Intel Xeon Platinum 8488C).", "Our DFT code, r²SCAN single point with band energies, 3 runs (10 atoms): from 10 s (25 k-points, bands at 3 k-points) to 24 s (25 k-points, bands at 49 k-points) on 4 vCPUs, summing to 45 s.", "Our DFT code, HSE06 single point (10 atoms, 25 k-points): 37 s on 16 vCPUs (AMD EPYC).", "Our DFT code, r²SCAN DFPT Γ-point phonons, permittivity and Born charges with their ground state (10 atoms, 49 k-points, 200-point k-mesh for the density and further k-points of its own for the field's response): 3.2 min on 4 vCPUs (AMD EPYC 9R45).", "pydefect, finite-size charge corrections, 13 runs: 2 to 3 s each on 4 vCPUs (Intel Xeon), summing to 27 s.", "Its runs, timed or not, include those on the perfect crystal, and the semilocal search for the defect's structures."]}}